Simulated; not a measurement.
{"formula": "CoPd2F9", "space_group": "C2", "property": "phonon spectrum", "method": {"name": "harmonic phonons by finite displacements in r²SCAN+U", "program": "Our DFT code for the forces and phonopy 4.13 for the dynamical matrices, with our own scripts for the force constants, their interpolation and the sums", "known_error": "In our tests of r²SCAN, 11 of 136 crystals with a measured structure had an imaginary mode, and in 7 crystals whose lowest mode was at 20i to 73i cm⁻¹, VASP's lay within 9 cm⁻¹ of it. Those tests had phonopy's usual interpolation, and not this one, which hasn't been tested against measurement. It's least sure for the softest sound waves, which it can make too stiff or too soft, above all in layers, chains or molecules."}, "notes": ["The force constants are from frozen waves at 6 distinct wavevectors, on a superlattice that is at least 9 Å across.", "The zone's boundary is listed only where a wave doubles the cell.", "The forces are those of its calculated ferrimagnetic order at 0 K.", "A negative frequency is an imaginary one.", "Wavevectors q are in the reciprocal axes of the conventional cell.", "The remaining notes are on the crystal's structure and ground state.", "r²SCAN+U can choose the wrong magnetic order, or give one to a crystal that really has none.", "With a U, an order of the d orbitals can distort a crystal far more than it really does."], "caution": "Some of these results are doubtful; see the notes after them.", "values": {"has_imaginary_modes": true, "most_imaginary_frequency_cm-1": -130, "most_imaginary_at": "Γ", "highest_frequency_cm-1": 598, "optical_frequencies_at_gamma_cm-1": [-130, 92, 92, 125, 134, 165, 176, 179, 182, 202, 204, 216, 222, 228, 238, 238, 254, 271, 273, 293, 295, 332, 349, 373, 375, 407, 465, 486, 494, 519, 553, 561, 569], "frequencies_at_zone_boundary_cm-1": {"q = (1/2, 1/2, 1/2)": [-72, 72, 88, 108, 110, 114, 129, 137, 152, 155, 160, 162, 175, 200, 210, 221, 229, 236, 245, 255, 263, 279, 296, 303, 328, 349, 369, 381, 445, 468, 487, 511, 522, 538, 556, 572], "q = (1/2, 1/2, 0)": [-60, 76, 81, 96, 104, 107, 122, 135, 147, 157, 173, 185, 186, 194, 210, 217, 222, 233, 246, 262, 266, 280, 287, 296, 311, 360, 378, 382, 456, 459, 486, 508, 525, 531, 557, 575], "q = (0, 0, 1/2)": [46, 48, 68, 73, 109, 111, 125, 130, 168, 175, 185, 190, 199, 208, 220, 223, 230, 243, 252, 259, 269, 281, 283, 295, 302, 362, 374, 385, 401, 479, 487, 508, 524, 529, 545, 598], "q = (1, 0, 0)": [56, 84, 84, 89, 98, 110, 131, 140, 159, 173, 175, 189, 192, 200, 219, 220, 232, 240, 250, 259, 263, 268, 280, 287, 337, 350, 373, 392, 405, 480, 503, 514, 515, 525, 552, 583], "q = (1, 0, 1/2)": [59, 81, 83, 103, 108, 116, 131, 136, 154, 156, 157, 165, 174, 202, 224, 232, 232, 243, 246, 259, 261, 284, 287, 295, 305, 356, 373, 401, 410, 472, 494, 510, 514, 540, 560, 564]}, "dispersion_cm-1": {"(ζ, 0, 0)": {"ζ = 0": [-130, 0, 0, 0, 92, 92, 125, 134, 165, 176, 179, 182, 202, 204, 216, 222, 228, 238, 238, 254, 271, 273, 293, 295, 332, 349, 373, 375, 407, 465, 486, 494, 519, 553, 561, 569], "ζ = 1/2*": [41, 49, 54, 98, 99, 118, 129, 140, 160, 166, 184, 190, 201, 207, 215, 215, 229, 238, 247, 254, 271, 283, 289, 292, 311, 358, 368, 381, 402, 461, 494, 499, 514, 546, 555, 580], "ζ = 1": [56, 84, 84, 89, 98, 110, 131, 140, 159, 173, 175, 189, 192, 200, 219, 220, 232, 240, 250, 259, 263, 268, 280, 287, 337, 350, 373, 392, 405, 480, 503, 514, 515, 525, 552, 583]}, "(0, ζ, 0)": {"ζ = 0": [-130, 0, 0, 0, 92, 92, 125, 134, 165, 176, 179, 182, 202, 204, 216, 222, 228, 238, 238, 254, 271, 273, 293, 295, 332, 349, 373, 375, 407, 465, 486, 494, 519, 553, 561, 569], "ζ = 1/2*": [51, 78, 94, 100, 107, 113, 121, 135, 137, 175, 179, 182, 188, 201, 213, 215, 224, 234, 241, 258, 262, 271, 296, 298, 335, 342, 375, 381, 446, 453, 466, 515, 537, 538, 551, 573], "ζ = 1": [56, 84, 84, 89, 98, 110, 131, 140, 159, 173, 175, 189, 192, 200, 219, 220, 232, 240, 250, 259, 263, 268, 280, 287, 337, 350, 373, 392, 405, 480, 503, 514, 515, 525, 552, 583]}, "(0, 0, ζ)": {"ζ = 0": [-130, 0, 0, 0, 92, 92, 125, 134, 165, 176, 179, 182, 202, 204, 216, 222, 228, 238, 238, 254, 271, 273, 293, 295, 332, 349, 373, 375, 407, 465, 486, 494, 519, 553, 561, 569], "ζ = 1/4*": [30, 33, 51, 65, 81, 106, 110, 153, 158, 160, 179, 188, 200, 207, 220, 222, 228, 237, 251, 253, 269, 280, 282, 296, 318, 357, 374, 380, 404, 464, 494, 504, 516, 540, 553, 587], "ζ = 1/2": [46, 48, 68, 73, 109, 111, 125, 130, 168, 175, 185, 190, 199, 208, 220, 223, 230, 243, 252, 259, 269, 281, 283, 295, 302, 362, 374, 385, 401, 479, 487, 508, 524, 529, 545, 598]}}, "density_of_states": {"bin_width_cm-1": 40, "percent_of_modes": [1, 5, 10, 10, 11, 12, 11, 8, 4, 6, 2, 4, 5, 8, 3], "percent_imaginary": 0.5}, "mean_frequency_cm-1": null, "zero_point_energy_meV_per_atom": null, "vibrational_entropy_J_per_K_mol_atoms": null, "isochoric_heat_capacity_J_per_K_mol_atoms": null}, "structure": {"cell": {"a": 8.57, "b": 4.865, "c": 7.201, "beta": 90.03}, "sites": [["Co", "2a", 0, 0, 0], ["Pd", "4c", 0.1722, 0.5047, 0.3358], ["F", "2b", 0, 0.6448, 0.5], ["F", "4c", 0.0253, 0.3266, 0.1736], ["F", "4c", 0.1543, 0.8574, 0.8208], ["F", "4c", 0.1619, 0.823, 0.1774], ["F", "4c", 0.171, 0.1743, 0.4986]], "relaxed_in": "r²SCAN+U (U = 2.3 eV on Co)", "starting_structure": "a calculated one, made by putting other elements into a structure from the Materials Project or the Crystallography Open Database and relaxing it with the learned potential PET-OMat"}, "ground_state": {"method": "r²SCAN+U", "program": "our DFT code", "energy_above_hull_meV_per_atom": 67, "magnetic_order": "ferrimagnetic"}, "notes_on_the_results": {"notes": ["For the interpolation, each force constant is shared among its pair's periodic images, with weights that fall as the seventh power of their distance, and the shares are then adjusted to meet Born and Huang's conditions of rotational invariance and zero stress. That leaves the modes at the superlattice's own wavevectors as they were calculated.", "With so small a gap the electrons are smeared by 0.15 eV, as a metal's are, which can put some of them across it.", "The band gap in r²SCAN+U is too small for Born charges, so the LO–TO splitting is left out near Γ, and the top of each band of modes may be too low. So may the highest frequency, and any gap between the bands may be too wide or not be real.", "There are imaginary modes at 3 of the 6 wavevectors that were calculated. The lowest calculated mode is 130i cm⁻¹ at Γ. It has 94% of its kinetic energy on F. F moves furthest. So the crystal would distort at 0 K, unless zero-point motion prevents it. Heat can make such a structure stable, which harmonic phonons can't show.", "The sums over the modes don't count as values, since they need every mode to be real. With every imaginary mode, which is 0.5% of all, taken as a real one of the same size, the sums over the zone give a mean frequency of 274 cm⁻¹, a zero-point energy of 51.0 meV per atom, and at 298 K an entropy of 24.6 and a heat capacity of 21.1 J/(K·mol of atoms).", "Its d or f orbitals are ordered, and how its modes split depends on which of their states the search found.", "The dispersion's lines are in the reciprocal axes of the conventional cell, and run from Γ up to the wave that doubles the primitive cell. A point with * is interpolated, which is least sure for the lowest branches, and can make a real mode imaginary, or an imaginary one real. On a superlattice under 10 Å across, a low mode with * can be off by half or more, as one was in our test of HfVGe. Without the LO–TO splitting, its longitudinal modes may be too low at ζ = 0, and any interpolated point is less sure.", "The remaining notes are on the crystal's structure and ground state.", "The crystal's relaxation began in space group P321 with 12 atoms in the primitive cell, and didn't keep that symmetry.", "The gap depends on the magnetic order: on the k-points of the final runs in r²SCAN+U, an order with opposed spins at +5.0 meV per Co has a gap about 0.4 eV wider than the given order's.", "The crystal has moments on Pd, which has no U, and in our tests on such compounds so narrow a gap in r²SCAN+U was typically a seventh of HSE06's."]}, "run_times": {"this_property": ["Our DFT code, r²SCAN+U single point, 166 runs (spin-polarised): from 39 s (12 atoms, 480 k-points) to 4.0 min (24 atoms, 240 k-points) on 16 vCPUs (AMD EPYC), summing to 6.4 h.", "phonopy, phonon spectrum and thermal properties from given force constants (12 atoms): 3 s on 4 vCPUs (AMD EPYC).", "phonopy, phonon spectrum and thermal properties from given force constants (12 atoms): 6 s on 1 vCPU (Intel Xeon).", "phonopy, phonon density of states from given force constants (12 atoms): 2 s on 1 vCPU (Intel Xeon).", "phonopy, phonon dispersion from given force constants (12 atoms): 1 s on 1 vCPU (Intel Xeon).", "Together these used 102 vCPU-hours."]}}